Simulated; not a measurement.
{"formula": "Sc4C2Se", "space_group": "Cmcm", "property": "magnetic moments under pressure", "method": {"name": "r²SCAN, from cells of slightly less and more volume with the shape and atoms relaxed, at 0 K", "program": "dft", "known_error": "In our tests of r²SCAN on three strongly magnetic metals, the net moment's fall with pressure was within 12% of the measured one in two of them, but three times too small in YFe₂, and in 29 crystals whose d ln m/d ln V was 1 or more, another meta-GGA found no magnetic order in half, and typically differed by a factor of two in the rest."}, "caution": "The crystal's structure or ground state is in some doubt; see the notes after the results.", "values": {"log_moment_slope_with_log_volume": 0.19, "hydrostatic_bulk_modulus_GPa": 115}, "structure": {"cell": {"a": 3.461, "b": 11.291, "c": 11.551}, "sites": [["Sc", "4a", 0, 0, 0], ["Sc", "4c", 0, 0.4271, 0.25], ["Sc", "8f", 0, 0.2582, 0.6051], ["C", "8f", 0, 0.3657, 0.0612], ["Se", "4c", 0, 0.1092, 0.25]], "relaxed_in": "r²SCAN", "starting_structure": "a calculated one from the Alexandria database"}, "ground_state": {"method": "r²SCAN", "program": "dft", "energy_above_hull_meV_per_atom": 24, "magnetic_order": "antiferromagnetic"}, "notes_on_the_results": {"notes": ["With 2% less and more volume (steps of 0.02 in ln V), and the shape and atoms relaxed, in the same magnetic order, the pressure changes by +2.40 and −2.21 GPa, which is a bulk modulus of 115 GPa. Each 1% of volume changes a by 0.29%, b by 0.35% and c by 0.36%.", "The integral of the spin density's size, which is 0.14 μB per atom, changes by −0.37% when squeezed and by +0.40% when stretched, so d ln m/d ln V is 0.19.", "The remaining notes are on the crystal's structure and ground state.", "Only some starts reach its moments, and DFT often gives such a metal moments that the real one lacks, so this one's may not be real."]}, "run_times": {"this_property": ["r²SCAN relaxation in a fixed cell, 6 runs (28 atoms, 180 k-points, spin-polarised): from 64 s (2 steps) to 2.5 min (4 steps) on 16 vCPUs (AMD EPYC), summing to 10 min."]}}